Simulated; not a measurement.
{"formula": "GdAlO3", "space_group": "Pm-3m", "property": "effective masses", "method": {"name": "r²SCAN without spin–orbit coupling or phonons, as the bare bands' conductivity masses, averaged over each edge's carriers at 300 K", "program": "The DFT code and BoltzTraP2 26.3.1", "known_error": "We have no test on magnets or on bands as narrow as its electrons', whose masses depend strongly on the functional, and whose real carriers often hop as small polarons."}, "notes": ["The distance to the next band is the least at one k-point, among the states within 0.1 eV of the edge.", "Spin–orbit coupling on its heavy atoms can change the masses markedly.", "The moments are held in their order, which a real crystal may have lost at 300 K. Another order, even of nearly the same energy, can halve or double a heavy mass.", "Values are capped at 50 mₑ. A heavier mass is only rough, and the interpolation's noise can make it far too light.", "The remaining notes are on the crystal's structure and ground state.", "The gap in r²SCAN is typically 20 to 30% too narrow, by our tests.", "r²SCAN can choose the wrong magnetic order, or give one to a crystal that really has none."], "caution": "Some of these results are doubtful; see the notes after them.", "values": {"electron_mass_mₑ": 47, "electron_density_of_states_mass_mₑ": "over 50", "distance_to_the_next_conduction_band_of_its_spin_eV": 0.0, "hole_mass_mₑ": 1.5, "hole_density_of_states_mass_mₑ": 2.9, "effective_density_of_valence_states_at_300_K_per_cm3": 1.3e+20, "distance_to_the_next_valence_band_of_its_spin_eV": 0.0}, "structure": {"cell": {"a": 3.705}, "sites": [["Gd", "1a", 0, 0, 0], ["Al", "1b", 0.5, 0.5, 0.5], ["O", "3c", 0, 0.5, 0.5]], "relaxed_in": "r²SCAN", "starting_structure": "a calculated one from the Materials Project"}, "ground_state": {"method": "r²SCAN", "program": "dft", "energy_above_hull_meV_per_atom": 70, "magnetic_order": "antiferromagnetic"}, "notes_on_the_results": {"notes": ["Electrons: 46.6 mₑ in all directions. Their density-of-states mass, with all bands and valleys, is 67 mₑ. Two bands of one spin meet at the edge, to within 5 meV.", "Three bands of one spin meet at the valence top, to within 5 meV.", "HSE06 puts a band edge in another valley, so the masses may differ from these.", "The conduction bottom is probably gadolinium's empty 4f level, as it chiefly was in 161 of the 162 similar crystals with such heavy electrons whose edges we analysed. The electrons' masses then depend strongly on where that level falls, and in one repeat a second code's was nearly three times as heavy.", "The magnetic cell is twice as large as the crystal's primitive cell. That folds the bands, so the next band can be the same one, brought from another wavevector.", "The remaining notes are on the crystal's structure and ground state.", "The crystal lies 70 meV per atom above another structure of this formula, a measured one (COD 2014561) in space group Pnma."]}, "run_times": {"this_property": ["r²SCAN single point with band energies, 2 runs (10 atoms, 7×7×7 k-mesh, spin-polarised): 8 s (bands at 29 k-points) and 10 s (bands at 42 k-points) on 4 vCPUs (AMD EPYC).", "r²SCAN single point with band energies, 3 runs (10 atoms, 7×7×7 k-mesh, spin-polarised): from 9 s (bands at 115 k-points) to 16 s (bands at 320 k-points) on 16 vCPUs (AMD EPYC), summing to 35 s.", "BoltzTraP2, band interpolation and Boltzmann transport (10 atoms, 24 bands, 150 irreducible k-points): 14 s on 4 vCPUs (AMD EPYC).", "Together these used 11 vCPU-minutes."]}}